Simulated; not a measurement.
{"fragment": "CCCC", "formula": "C4", "face": "RhAl(110)", "about": "Part of a survey of atoms and small clusters of C, B, Si and P, some with N or O, which a precursor or co-reactant might leave in the thermal atomic layer deposition of RhAl on itself. The slab was cut from the crystal at rev-vdW-DF2's lattice (a = 2.990 Å), and is 6.4 Å thick, with its lowest 50% of atoms held and Al and Rh outermost. In rev-vdW-DF2 it had the lowest surface energy of 8 endings of 5 low-index faces that aren't polar, each in its smallest cell, at chemical potentials midway between those of the film's equilibria with its two neighbouring solids. In rev-vdW-DF2's tests of this slab with Cl, CO and an adatom, a finer k-mesh than the energies' moved an energy of adsorption by up to 0.04 eV (2.3%), a wider cell (where the site was the same) by 0.009 eV (0.5%), and more held layers by 0.06 eV (3.7%), where the percentages are of those energies' mean size.", "method": "Plane-wave PAW DFT. rev-vdW-DF2 made the structures and vibrations, from starts that learned potentials proposed, and r²SCAN+rVV10, optB88-vdW and RPBE are single points on those structures. optB88-vdW is close kin to rev-vdW-DF2, so their agreement shows little, and RPBE has no dispersion, so it binds large fragments too weakly. A star marks what is adsorbed. Each fragment is alone in its cell on a clean face, where a film that grows is crowded and rough. Energies are electronic, with no zero-point energy unless they say so. The slab is Al32Rh32, with its lowest 32 atoms held, in a cell of 1.01 nm² by 22.5 Å, with a dipole correction. Its k-mesh is 2×2 shifted for structures and 3×3 for energies, which are extrapolated from a Gaussian smearing of 0.2 eV. Each energy had a search for lower electronic states. rev-vdW-DF2's also tested for a magnet, and the other methods have spin only where it found one. Free molecules and solids were relaxed in rev-vdW-DF2 too, in cells and meshes of their own, and each method has one cutoff for them and the slab. Atoms count as bonded within 1.22 times the sum of their covalent radii plus 0.1 Å, and hollows of different stacking aren't told apart. Wavenumbers are with the slab held still, so by the reduced mass the stretch of a bond to one of its atoms is too low, by up to about half where that atom is much the lighter.", "search": "The learned potential PET-MAD relaxed 112 starts, which were made by docking it at random sites. It then tried 64 changes to the lowest. Another learned potential relaxed 144 more starts. DFT relaxed 5 of the proposed structures.", "known_errors": ["Against 9 binding energies of H, O and small molecules on Ru, Rh and Ir, derived from measurements, the mean absolute error was 0.33 eV (29% of the mean size) in rev-vdW-DF2, 0.49 (43%) in r²SCAN+rVV10, 0.33 (29%) in optB88-vdW and 0.29 (25%) in RPBE. In rev-vdW-DF2, all of them were too strong. RPBE's error is mostly that of NH₃ and two alkanes, which it binds too weakly or not at all. In rev-vdW-DF2, 7 differences between them of over 0.2 eV (0.61 on average) were 25% off, and 100% had the right sign. So rev-vdW-DF2 missed our pass mark (0.2 eV and 25%, with differences under 50% off and 85% right in sign). Trends between faces are barely tested. No measured case had a halogen, a precursor or a large ligand, or was on Mo or a compound.", "No measured case had B, Si, P, a bare cluster or a C–C scission, and the error in an energy of formation grows with each atom.", "A random 75 early fragments were searched again, about three times as hard and from another seed. In rev-vdW-DF2 that found a state over 0.1 eV lower (3% of a mean formation energy) in 6 of them, by at most 0.8 eV. The larger ones among them had had about 50 to 65 starts on PET-MAD, where later ones have 112."], "formation_energy_eV": {"reaction": "4 CH4(g) → CCCC* + 8 H2(g)", "rev-vdW-DF2": 7.96, "r²SCAN+rVV10": 8.6, "optB88-vdW": 8.01, "RPBE": 9.16, "range": "1.20 eV, 14% of their mean size (0.64 eV without RPBE)", "signs": "agree"}, "formation_energy_per_atom_eV": {"rev-vdW-DF2": 1.99, "r²SCAN+rVV10": 2.15, "optB88-vdW": 2.0, "RPBE": 2.29}, "in_rev-vdW-DF2": {"bonded": "C to 1 Al and 2 Rh (×2); C to 1 Al and 1 Rh (×2)", "bonds_to_the_slab_Å": {"C1–Rh(s)": [2.08, 2.22], "C1–Al(s)": [2.13], "C2–Al(s)": [2.25], "C2–Rh(s)": [2.47], "C3–Al(s)": [2.25], "C3–Rh(s)": [2.46], "C4–Rh(s)": [2.08, 2.22], "C4–Al(s)": [2.13]}, "own_bonds_Å": {"C1–C2": 1.31, "C2–C3": 1.38, "C3–C4": 1.31}, "bader_charge_e": -1.68, "bader_charges_e": {"C1": -0.42, "C2": -0.42, "C3": -0.42, "C4": -0.42}, "work_function_eV": {"clean": 5.05, "with_it": 5.08}, "d_band_centre_of_the_bonded_atoms_when_clean_eV": -1.61, "largest_move_of_a_slab_atom_Å": 0.28, "wavenumbers_cm-1": "166 225 229 320 360 397 417 451 457 878 1576 1756", "poses_and_their_eV_above_it_on_the_structures_mesh": [["C to 1 Al and 2 Rh (×2); C to 1 Al and 1 Rh (×2)", 0.0], ["C to 1 Al and 1 Rh (×2); C to 1 Al; C to 1 Al and 2 Rh", 0.06], ["C to 1 Al and 2 Rh (×2); C to 1 Al (×2)", 0.13], ["C to 1 Al and 2 Rh (×2); C to 1 Al (×2)", 0.17], ["C to 1 Al and 1 Rh (×2); C to 1 Al; C to 1 Al and 2 Rh", 0.25]], "structure_Å": "C1 0.00 0.00 1.31; C2 -0.07 1.27 1.61; C3 -0.46 2.59 1.60; C4 -0.52 3.86 1.30; Al(s) -1.33 0.75 -0.18; Rh(s) -0.16 -1.59 -0.03; Rh(s) 1.57 0.64 -0.12; Al(s) 0.81 3.11 -0.18; Rh(s) -2.10 3.22 -0.12; Rh(s) -0.37 5.45 -0.03"}, "run_times": ["a search for a fragment's poses with the learned potential PET-MAD (68 atoms): 365 s on 16 vCPUs (Intel Xeon).", "relaxations with a learned potential, and not DFT (68 atoms): 7 s on one shared H100.", "rev-vdW-DF2 relaxation of a slab, 6 runs (64 to 68 atoms): 21 to 99 s each on 16 vCPUs (AMD EPYC, Intel Xeon).", "rev-vdW-DF2 single point on a slab, with a search for lower electronic states, 4 runs (64 to 68 atoms): 12 to 303 s each on 16 vCPUs (AMD EPYC, Intel Xeon).", "r²SCAN+rVV10 single point on a slab, with a search for lower electronic states, 2 runs (64 to 68 atoms): 55 to 80 s each on 16 vCPUs (AMD EPYC).", "optB88-vdW single point on a slab, with a search for lower electronic states, 2 runs (64 to 68 atoms): 19 to 107 s each on 16 vCPUs (AMD EPYC, Intel Xeon).", "RPBE single point on a slab, with a search for lower electronic states, 2 runs (64 to 68 atoms): 16 to 31 s each on 16 vCPUs (AMD EPYC, Intel Xeon).", "rev-vdW-DF2 force constants of an adsorbate by finite differences in the DFT code (68 atoms): 279 s on 16 vCPUs (AMD EPYC)."]}